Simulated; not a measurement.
{"formula": "Ca2ZnP", "space_group": "Amm2", "property": "orbital make-up of the electronic states", "method": {"name": "r²SCAN, with Löwdin's projections of the states", "program": "our DFT code", "known_error": "In our tests on 61 crystals, our DFT code and VASP agreed within 0.05 eV on a centre and 1 point on a share nine times in ten, but another choice of orbitals often changes a share by 10 to 60% of itself, and typically moves a centre by 0.1 eV, or by 0.3 for an early metal's d and 0.7 for a metal's p."}, "notes": ["Our DFT code projects the states on free atoms' orbitals, made orthogonal by Löwdin's method, and our own script averages over energy, so counts and shares are approximate.", "A shell's centre is the mean energy of the middle 80% of its filled states, over all its element's atoms, and its marks are the means around their 10% and 90% points. Its count includes its share of the bonds, so a formally empty shell has one too.", "In our tests against measurement (in arXiv:1505.05245 and arXiv:2007.11150), r²SCAN put the d states of Zn and Cd 1.6 to 3.2 eV too high.", "Energies are from the Fermi level, and states are counted down to −17 eV. A shell may have gaps between its marks, so its centre is a mean and needn't be a level. Weight in a distant band can pull a mark far out, and the centre too.", "Densities of states are of both spins, and are converged to about 5%, except beside narrow peaks and in dips. Those at the Fermi level are averaged over about 0.1 eV, so beside a steep edge they take in its tail.", "The rest of the states lies in shells that aren't named, such as most elements' outer s, or in no orbital, as between the atoms. Most metals' empty p shells aren't projected on, so their neighbours' counts and shares take in part of that weight.", "The empty d shell of Ca is projected on for the shares, and not for the counts.", "The d shell of Ca is wide enough to take in part of the neighbours' states, so its weight at the Fermi level can be too high."], "structure": {"cell": {"a": 4.058, "b": 4.25, "c": 10.843}, "sites": [["Ca", "2a", 0, 0, 0], ["Ca", "2b", 0.5, 0, 0.2788], ["Zn", "2a", 0, 0, 0.708], ["P", "2b", 0.5, 0, 0.5633]], "relaxed_in": "r²SCAN", "starting_structure": "a calculated one from the Alexandria database"}, "values": {"filled_shells": {"Zn 3d": {"electrons_per_atom": 10.0, "centre_eV": -7.6, "lower_mark_eV": -7.7, "upper_mark_eV": -7.5}, "P 3p": {"electrons_per_atom": 4.9, "centre_eV": -3.02, "lower_mark_eV": -5.2, "upper_mark_eV": -1.6}}, "states_at_the_fermi_level_per_eV_per_atom": 0.23, "mean_states_per_eV_per_atom_in_ranges_from_the_fermi_level": {"−1.5 to 0 eV": 0.26, "−0.3 to 0 eV": 0.2, "0 to 0.3 eV": 0.26, "0 to 1.5 eV": 0.54}, "shares_at_the_fermi_level_percent": {"Ca 3d": 58, "P 3p": 4, "the rest": 38}, "states_at_the_fermi_level_per_eV_per_atom_of_its_element": {"Ca 3d": 0.26, "Zn 3d": 0.004, "P 3p": 0.032}}, "ground_state": {"method": "r²SCAN", "program": "our DFT code", "energy_above_hull_meV_per_atom": 108, "magnetic_order": "none"}, "notes_on_the_results": {"notes": ["Within 1.5 eV of the Fermi level the density of states, per eV and atom and averaged over about 0.1 eV, is highest (0.86) at +0.65 eV. Within 1.5 eV of the Fermi level it is lowest (0.12) at −1.00 eV."]}, "run_times": {"this_property": ["Our DFT code, r²SCAN single point with density of states, 2 runs (4 atoms, 9×9×9 k-mesh, 4,624-point k-mesh for the density of states): 15 to 25 s each on 16 vCPUs (Intel Xeon).", "Of these, the runs added for the analysis of the shells (methods run: r²SCAN) used 4.0 vCPU-minutes.", "Of these, the runs added for the analysis of the Fermi level (methods run: r²SCAN) used 6.7 vCPU-minutes.", "A calculation may also rest on runs that weren't added for it."]}}